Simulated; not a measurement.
{"formula": "Zr4InC2P", "space_group": "P-6m2", "property": "electric field gradients and quadrupole couplings", "method": {"name": "r²SCAN", "program": "dft", "known_error": "In our tests on 74 crystals, 83 quadrupole couplings of various elements lay typically 10% from the measured ones, and within 25% four times in five, though small ones can be far off."}, "notes": ["The gradients are for atoms at rest. Vzz is the tensor's principal value of largest size. A coupling is the size of eQVzz/h, for the isotope's tabulated quadrupole moment Q (Stone, IAEA, INDC(NDS)-0833, 2021). A site's number counts its element's sites in the structure's order.", "Spin–orbit coupling is left out, which can move the gradients at and beside In. In our tests it moved some heavy elements' by next to nothing, and Bi's in Bi₂Se₃ by over half.", "At Zr1, Zr2, C and P, a coarser mesh of k-points may change the gradient by up to a quarter, or by 0.04 × 10²¹ V/m² where it is small."], "structure": {"cell": {"a": 3.417, "c": 13.573}, "sites": [["Zr", "2g", 0, 0, 0.3684], ["Zr", "2h", "1/3", "2/3", 0.1828], ["In", "1a", 0, 0, 0], ["C", "2i", "2/3", "1/3", 0.2719], ["P", "1d", "1/3", "2/3", 0.5]], "relaxed_in": "r²SCAN", "starting_structure": "a calculated one from the Open Quantum Materials Database"}, "values": {"sites": {"Zr1": {"Vzz_1e21_V_per_m2": -2.03, "asymmetry": 0.0, "isotope": "91Zr", "quadrupole_coupling_size_MHz": 8.64, "highest_NQR_line_MHz": 2.59}, "Zr2": {"Vzz_1e21_V_per_m2": 4.09, "asymmetry": 0.0, "isotope": "91Zr", "quadrupole_coupling_size_MHz": 17.4, "highest_NQR_line_MHz": 5.22}, "In": {"Vzz_1e21_V_per_m2": -26.8, "asymmetry": 0.0, "Vzz_axis": "along c", "isotope": "115In", "quadrupole_coupling_size_MHz": 499, "highest_NQR_line_MHz": 83.2}, "C": {"Vzz_1e21_V_per_m2": 0.23, "asymmetry": 0.0}, "P": {"Vzz_1e21_V_per_m2": -0.62, "asymmetry": 0.0}}}, "ground_state": {"method": "r²SCAN", "program": "dft", "energy_above_hull_meV_per_atom": 51, "magnetic_order": "none"}, "notes_on_the_results": {"notes": ["By Löwdin's projections, In's p orbital along the axis of Vzz holds 1.07 electrons, and the two across it 0.63 each on average. These counts move charge from anions to cations, so they compare only between sites with like neighbours, and to about 0.03 electron. In our tests such counts followed large changes of a gradient, but not always those of about 10%."]}, "run_times": {"this_property": ["r²SCAN single point with electric field gradients (8 atoms, 3,456 k-points): 14 s on 16 vCPUs (AMD EPYC).", "r²SCAN single point with electric field gradients (8 atoms, 1,805 k-points): 27 s on 4 vCPUs (AMD EPYC).", "r²SCAN single point (8 atoms, 900 k-points): 21 s on 4 vCPUs (AMD EPYC).", "Together these used 6.9 vCPU-minutes."]}}